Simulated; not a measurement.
{"formula": "GdWO4I", "space_group": "C2/m", "property": "magnetic ground state among collinear orders", "method": {"name": "r²SCAN", "program": "dft", "known_error": "On compounds whose moments are Gd's in our tests, it told rightly whether a magnet has a net moment or is an antiferromagnet in 74 of 88, and gave a net moment to 14 of the 68 antiferromagnets. Its competing phases and elements may have used any of our builds. Put on one zero, their energies agreed within 0.13 meV per atom in nine of ten, but about one magnetic run in fifty ended in another state."}, "notes": ["The moments are spins alone, and a site's is that within a sphere whose radius is about 0.4 of its atom's shortest bond.", "The values with spin–orbit coupling rest on a further run, with no atom moved and the spins started along c. All the others leave it out.", "The gap in r²SCAN is typically 20 to 30% too narrow, by our tests."], "caution": "Some of these results are doubtful; see the notes after them.", "values": {"magnetic_order": "ferromagnetic", "kind_of_order_is_decided_in_this_method": false, "net_moment_μB_per_formula_unit": 7.0, "magnetisation_T": 0.6, "site_moments_μB": {"Gd": 6.87}, "with_spin_orbit": {"sizes_of_spin_moments_μB": {"Gd": 6.85}, "net_spin_moment_μB_per_formula_unit": 6.97}, "without_it_on_the_same_k_points": {"sizes_of_spin_moments_μB": {"Gd": 6.87}, "net_spin_moment_μB_per_formula_unit": 7.0}, "list_of_orders": [{"order": "spins opposed in all of the Gd–Gd pairs at 4.14 Å, all at 6.29 Å and none at 6.45 Å", "energy_meV_per_magnetic_atom": -0.2}, {"order": "spins opposed in all of the Gd–Gd pairs at 4.14 Å, none at 6.29 Å and all at 6.45 Å", "energy_meV_per_magnetic_atom": -0.2}, {"order": "spins opposed in half of the Gd–Gd pairs at 4.14 Å, half at 6.29 Å and none at 6.45 Å", "energy_meV_per_magnetic_atom": -0.1}, {"order": "spins opposed in half of the Gd–Gd pairs at 4.14 Å, half at 6.29 Å and all at 6.45 Å", "energy_meV_per_magnetic_atom": -0.1}, {"order": "parallel spins", "energy_meV_per_magnetic_atom": 0}]}, "structure": {"cell": {"a": 10.924, "b": 7.254, "c": 7.127, "beta": 106.24}, "sites": [["Gd", "4i", 0.2452, 0, 0.1374], ["W", "4i", 0.3665, 0, 0.7386], ["O", "4i", 0.3058, 0, 0.481], ["O", "4i", 0.4648, 0, 0.1968], ["O", "8j", 0.1915, 0.31, 0.1492], ["I", "4i", 0.0196, 0, 0.7528]], "relaxed_in": "r²SCAN", "starting_structure": "a calculated one from the Open Quantum Materials Database"}, "ground_state": {"method": "r²SCAN", "program": "dft", "energy_above_hull_meV_per_atom": 25}, "notes_on_the_results": {"notes": ["By their coarse meshes of k-points, the list's energies can be several meV off.", "The lowest orders that were compared lie within 1 meV per magnetic atom of each other, so in this method the crystal would order only below about 10 K, if at all, unless other pairs of spins couple more strongly.", "The magnetic order is undecided, since the lowest states are too close to rank with confidence. One of them has opposed spins and no net moment, and the values are for another.", "This is the lowest state found from 12 collinear starts. The list's distances and energies, per Gd, are from rougher runs with fewer k-points, on the structure relaxed from parallel spins. The differences below zero are too small for those runs to tell, and the lowest had no final run. The gap depends on the order: in r²SCAN and on the same k-points, another state, with opposed spins and no net moment, has a gap that is 0.07 eV wider. In the rougher runs, an opposed order at 0.0 meV per Gd has a gap in r²SCAN that is 0.14 eV wider than parallel spins'. The list leaves out further states, from −0.1 up."]}}